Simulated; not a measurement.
{"formula": "Ca5Ni2As", "space_group": "I4/mcm", "property": "plasma frequency and Fermi velocity", "method": {"name": "r²SCAN", "program": "The DFT code and BoltzTraP2 26.3.1", "known_error": "In our tests on 28 metals, its plasma frequencies missed the measured ones by 13% in the median and were mostly too high, most of all in the magnets Fe and FeSn, at 1.7 and 2.6 times the measured."}, "notes": ["BoltzTraP2 interpolated the bands from 148 irreducible k-points. The sums over the Fermi surface are at 300 K, without spin–orbit coupling. The plasma frequency is Drude's, unscreened. All electrons are taken to have one mean free path λ, which isn't calculated. Correlations that make electrons heavier are left out."], "structure": {"cell": {"a": 7.484, "c": 14.381}, "sites": [["Ca", "4c", 0, 0, 0], ["Ca", "16l", 0.1774, 0.6774, 0.1401], ["Ni", "8h", 0.3938, 0.8938, 0], ["As", "4a", 0, 0, 0.25]], "relaxed_in": "r²SCAN", "starting_structure": "a calculated one, made by putting other elements into a structure from the Materials Project or the Crystallography Open Database and relaxing it with the learned potential PET-OMat"}, "values": {"plasma_frequency_eV": 2.26, "rms_fermi_velocity_1e5_m_per_s": 3.76, "resistivity_times_mean_free_path_1e-16_ohm_m2": 37.5, "lowest_plasma_frequency_eV": 1.16, "highest_plasma_frequency_eV": 2.65, "resistivity_times_mean_free_path_along_best_axis_1e-16_ohm_m2": 28.2, "resistivity_times_mean_free_path_along_worst_axis_1e-16_ohm_m2": 112}, "ground_state": {"method": "r²SCAN", "program": "dft", "energy_above_hull_meV_per_atom": 69, "magnetic_order": "none"}, "notes_on_the_results": {"notes": ["The plasma frequency is 2.65 eV in the ab plane and 1.16 along c, with a root mean square of 2.26. On their own k-mesh, these sums have 0.35 states per eV and atom at the Fermi level.", "The resistivity times λ is 28.2 × 10⁻¹⁶ Ω m² in the ab plane and 112 along c, with a harmonic mean of 37.5."]}, "run_times": {"this_property": ["r²SCAN single point with band energies, 5 runs (16 atoms, 147 k-points): from 13 s (bands at 66 k-points) to 59 s (bands at 320 k-points) on 16 vCPUs, summing to 2.7 min.", "BoltzTraP2, band interpolation and Boltzmann transport, 3 runs (16 atoms, 6 bands): from 3 s (27 irreducible k-points) to 3 s (148 irreducible k-points) on 4 vCPUs (AMD EPYC), summing to 9 s.", "Together these used 44 vCPU-minutes."]}}